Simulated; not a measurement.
{"what": "The least recoil energy that knocks P off a surface, as in sputtering and in the ion step of plasma atomic layer etching", "surface": "bare InP(110)", "kick": "It's given to the P atom, along the outward normal.", "series": "Other records change the material, its ending, the modifier, its coverage, the kicked atoms or the angle.", "method": "Born–Oppenheimer molecular dynamics in plane-wave PAW DFT, with r²SCAN in VASP, a cutoff of 400 eV and no dipole correction. It has a shifted 2×2 mesh, Gaussian smearing of 0.08 eV, whose free energy it follows, and the PAW files In_d and P.", "search": "The kicked atoms are given one common velocity, and the rest start still, at 0 K. Velocity Verlet moves them on VASP's forces, with no thermostat and a time step that keeps each move under about 0.1 Å. As bonds stretch, the electrons are solved again from spin-polarised starts, and a lower state is taken. A trial near the threshold then goes back to about where that state became the lower. The energy that it still gains is added to the outward motion of the kicked atoms and their ligands. A trial ends once the leading atom has turned back, or has come clear, with whatever it carries, by 2.5 Å more than the covalent radii's sum and at least 4 Å, or by 0.8 Å less once it's over the whole slab and pulled by under 0.2 eV/Å. One that does neither in 1.6 ps or 700 steps, or that nears the slab's next image, counts as not leaving. One that is clear counts as leaving if it has energy to spare. That is its kinetic energy along the normal, less the binding that remains and the numerical drift of the total energy, of which a hot molecule, or one with atoms that weren't kicked, is charged only its rise's share. The binding comes from the slab and the fragment calculated apart, each neutral and as it stands. Kicks are tried until one that takes it off and one that doesn't lie within 6%. That assumes that a stronger kick never does less, which can fail where the atom runs into others or can take them with it. Where that seemed likely, a weaker kick was tried too.", "limits": "This is one site and one direction, and counts only the first flight. What leaves is taken to be neutral, and the electrons stay in their lowest state that was found. Their total spin is free to change, which a real flight may be too quick for, and would then cost more. There are no vibrations, which would spread the threshold, and no spin–orbit coupling, which would lower it for a heavy open-shell atom. It isn't the ion energy at which sputtering begins, since an ion passes on only part of its energy, and that has to be turned outwards.", "check_against_measurements": "Three thresholds in r²SCAN were checked against electron-beam damage. A threshold's largest part is the energy to free an atom, which was checked by 24 elements' cohesive energies, without zero-point or spin–orbit terms. In r²SCAN those are a mean of 0.36 eV (6%) off, and the differences between elements 0.51 eV (25%), of which 94% have the right sign. The three thresholds meet the marks that were set beforehand, and those differences miss theirs, of 20%. Neither check has a surface of this sort, so it's unchecked.", "slab": "In₃₀P₃₀, over 147 Å². The slab was cut from the bulk crystal, with 5 atomic layers and a bare, relaxed back. The lowest 2 are held. Its lattice is r²SCAN+rVV10's, from our DFT code. Its free atoms were relaxed in r²SCAN in VASP, to a largest force of 0.03 eV/Å.", "threshold_in_r²SCAN": {"eV": 6.45, "between_eV": [6.437, 6.791], "found": "where the spare energy vanishes, by interpolation", "the_P_leaves_just_above_it_as": "P", "ratio_to_the_frozen_removal_energy": 1.19}, "the_kicked_atoms": {"about": "In r²SCAN, before the kick. Bonds are judged by distance, up to 1.25 times the covalent radii's sum, but none is counted between a compound's cations, and only one for an H on a non-metal. Bader's charges scatter by about 0.1 e between like atoms.", "kicked_mass_Da": 31.0, "depth_of_the_P_under_the_highest_atom_Å": 0.01, "bonds_to_the_rest_Å": {"P–In": [2.51, 2.51, 2.57]}, "Bader_charges_e": {"the_kicked_P": -0.8, "mean_of_the_atoms_that_hold_it": {"In": 0.86}}, "the_slab's_gap_on_these_k_points_eV": 1.9}, "frozen_removal_energy": {"about": "The energy to take the kicked atoms far away with every atom frozen, theirs and the slab's, as single points on the r²SCAN structure. The slab and the free atoms are each neutral, and each the lowest that a few starting spins led to. The other methods start from r²SCAN's electronic states, and only rVV10 has long-range dispersion. Nothing relaxes, so it's more than a desorption energy.", "eV": {"r²SCAN": 5.42, "r²SCAN+rVV10": 5.57, "PBEsol": 5.66, "RPBE": 4.83, "HSE06": 5.44}, "the_methods": "agree that it costs energy", "spread_eV": 0.83, "spread_%_of_r²SCAN's": 15.4, "moments_in_r²SCAN_μB": {"free P": 3, "the slab that is left": 1.0}}, "trials_in_r²SCAN": [{"kick_eV": 6.437, "outcome": "P comes clear, but would fall back", "after_fs": 171, "steps_calculated": 63, "highest_rise_Å": 3.93, "kinetic_energy_along_the_normal_eV": 0.08, "binding_that_remains_eV": 0.11, "spare_eV": -0.02, "gained_by_changes_of_spin_state_eV": 0.03, "drift_of_the_total_energy_%_of_the_kick": -0.2}, {"kick_eV": 6.791, "outcome": "P leaves", "after_fs": 119, "steps_calculated": 54, "highest_rise_Å": 3.92, "kinetic_energy_along_the_normal_eV": 0.6, "binding_that_remains_eV": 0.11, "spare_eV": 0.51, "gained_by_changes_of_spin_state_eV": 0.04, "drift_of_the_total_energy_%_of_the_kick": -0.3}, {"kick_eV": 7.885, "outcome": "P leaves", "after_fs": 76, "steps_calculated": 41, "highest_rise_Å": 3.57, "kinetic_energy_along_the_normal_eV": 2.0, "binding_that_remains_eV": 0.12, "spare_eV": 1.89, "gained_by_changes_of_spin_state_eV": 0.19, "drift_of_the_total_energy_%_of_the_kick": -0.1}], "the_slowest_flight_that_left": {"about": "In r²SCAN, after the kick of 6.791 eV. The rise, the kinetic energy and the pull are along the normal, for the centre of mass of the kicked atoms with any ligands that hung on them, less any that have broken away. Their moment is that within the PAW spheres, which hold only part of it.", "columns": ["fs", "rise_Å", "kinetic_energy_eV", "the_cell's_potential_energy_eV", "pull_back_eV_per_Å", "moment_μB"], "rows": [[8.34, 0.53, 6.07, 0.72, 2.43, 0.0], [17.64, 1.07, 4.45, 2.28, 3.43, 0.0], [26.81, 1.5, 3.02, 3.56, 2.88, 0.25], [40.29, 2.02, 1.87, 4.45, 1.52, 0.88], [56.26, 2.51, 1.25, 4.88, 0.99, 1.05], [77.59, 3.05, 0.88, 5.1, 0.47, 1.12], [100.95, 3.56, 0.69, 5.24, 0.29, 1.18]], "hardest_pull_eV_per_Å": 3.5, "at_a_rise_of_Å": 1.24, "as_P_comes_clear": {"angle_from_the_normal_deg": 39, "kinetic_energy_of_its_sideways_motion_eV": 0.39, "kinetic_energy_of_the_slab_eV": 0.43, "largest_move_of_an_atom_of_the_slab_Å": 0.49}}, "least_energy_of_a_particle_that_could_give_the_kick": {"about": "By the kinematics of one elastic head-on collision, from the r²SCAN threshold. They hold only for one direct hit from behind the atom, as by an electron that has crossed a thin foil, and aren't thresholds for a plasma's ions.", "an_ion_eV": {"He": 15.9, "Ne": 6.75, "Ar": 6.56, "Kr": 8.18, "Xe": 10.4}, "an_electron_keV": 84.1}, "tests_of_the_method": {"The frozen removal energy in r²SCAN on a Γ-centred 3×3 mesh": {"eV": 5.38, "difference_eV": -0.03, "difference_%": -0.6}}, "structure": {"about": "In Å, with atoms counted from 0.", "cell": [[12.486, 0.0, 0.0], [0.0, 11.772, 0.0], [0.0, 0.0, 22.8]], "symbols": ["In", "In", "In", "In", "In", "In", "P", "P", "P", "P", "P", "P", "In", "In", "In", "In", "In", "In", "P", "P", "P", "P", "P", "P", "In", "In", "In", "In", "In", "In", "P", "P", "P", "P", "P", "P", "In", "In", "In", "In", "In", "In", "P", "P", "P", "P", "P", "P", "In", "In", "In", "In", "In", "In", "P", "P", "P", "P", "P", "P"], "positions": [[8.323, 0.413, 2.651], [8.323, 6.301, 2.651], [0.0, 0.414, 2.65], [0.0, 6.3, 2.651], [4.163, 0.413, 2.651], [4.162, 6.301, 2.651], [10.404, 1.655, 2.0], [10.405, 7.544, 2.002], [2.082, 1.655, 2.0], [2.081, 7.544, 2.002], [6.243, 1.657, 2.001], [6.243, 7.545, 2.001], [10.403, 2.927, 4.23], [10.406, 8.813, 4.234], [2.083, 2.927, 4.23], [2.08, 8.813, 4.234], [6.243, 2.928, 4.231], [6.243, 8.815, 4.232], [0.0, 4.403, 4.308], [0.0, 10.294, 4.313], [4.162, 4.407, 4.311], [4.161, 10.292, 4.313], [8.323, 4.407, 4.311], [8.325, 10.292, 4.313], [12.485, 5.885, 6.405], [12.485, 0.002, 6.406], [4.166, 5.892, 6.399], [4.167, 0.007, 6.398], [8.318, 5.895, 6.397], [8.319, 0.008, 6.398], [2.08, 7.389, 6.396], [2.081, 1.505, 6.395], [6.241, 7.401, 6.399], [6.241, 1.516, 6.399], [10.405, 7.39, 6.395], [10.405, 1.508, 6.397], [2.077, 8.803, 8.56], [2.077, 2.917, 8.558], [6.24, 8.82, 8.566], [6.238, 2.934, 8.568], [10.4, 8.803, 8.561], [10.397, 2.921, 8.564], [4.154, 10.292, 8.484], [4.154, 4.407, 8.485], [8.324, 10.293, 8.483], [8.32, 4.41, 8.484], [12.483, 10.288, 8.491], [12.481, 4.402, 8.489], [4.148, 0.409, 10.158], [4.148, 6.297, 10.158], [8.318, 0.408, 10.157], [8.317, 6.297, 10.159], [12.481, 0.404, 10.164], [12.482, 6.288, 10.164], [6.234, 1.648, 10.795], [6.233, 7.539, 10.796], [10.4, 1.653, 10.799], [10.401, 7.539, 10.799], [2.071, 1.656, 10.801], [2.07, 7.542, 10.802]], "held_atoms": [0, 1, 2, 3, 4, 5, 6, 7, 8, 9, 10, 11, 12, 13, 14, 15, 16, 17, 18, 19, 20, 21, 22, 23], "kicked_atoms": [54], "direction_of_the_kick": [0, 0, 1], "moves_of_over_0.2_Å_by_the_end_of_the_trial_at_6.791_eV": {"In 39": [0.03, -0.18, 0.12], "P 42": [0.02, 0.14, 0.15], "P 44": [-0.03, 0.13, 0.19], "In 48": [0.3, 0.13, 0.37], "In 50": [-0.29, 0.2, 0.26], "P 54": [-0.04, -1.35, 3.92]}}, "run_times": ["r²SCAN relaxation in VASP (60 atoms): 1,058 s on 32 vCPUs (AMD EPYC).", "single point in VASP (r²SCAN), 7 runs (59 to 60 atoms): 239 to 1,353 s each on 32 vCPUs (AMD EPYC, Intel Xeon).", "single points of a free atom or molecule in VASP, in several spin states (r²SCAN) (1 atoms): 25 s on 16 vCPUs (AMD EPYC).", "a leg of a r²SCAN trajectory in VASP, 10 runs (60 atoms): 1,306 to 4,934 s each on 32 vCPUs (AMD EPYC, Intel Xeon).", "single points in VASP (r²SCAN, r²SCAN+rVV10, PBEsol, RPBE), 2 runs (59 to 60 atoms): 511 to 912 s each on 32 vCPUs (AMD EPYC).", "single points of a free atom or molecule in VASP, in several spin states (r²SCAN, r²SCAN+rVV10, PBEsol, RPBE) (1 atoms): 45 s on 16 vCPUs (AMD EPYC).", "r²SCAN single point in VASP, with Bader's charges by critic2 (60 atoms): 205 s on 32 vCPUs (AMD EPYC).", "single points in VASP (r²SCAN, HSE06), 2 runs (59 to 60 atoms): 2,162 to 7,018 s each on 32 vCPUs (Intel Xeon).", "single points of a free atom or molecule in VASP, in several spin states (r²SCAN, HSE06) (1 atoms): 38 s on 16 vCPUs (AMD EPYC)."]}